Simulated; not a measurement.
{"formula": "Ti5BSb3", "space_group": "P6_3/mcm", "property": "relaxed structure and formation energy", "method": {"name": "r²SCAN", "program": "dft", "known_error": "On compounds other than oxides and halides in our tests, it missed measured formation enthalpies by 0.06 eV per atom and volumes by 1.6% on average. Its competing phases and elements may have used any of our builds. Put on one zero, their energies agreed within 0.13 meV per atom in nine of ten, but about one magnetic run in fifty ended in another state."}, "notes": ["A learned potential took the relaxation's first steps, and DFT finished it. No distortion of lower symmetry was looked for, except any that an order of spins or orbitals brings, so the crystal may be unstable against one.", "The values with spin–orbit coupling rest on a further run, with no atom moved. All the others leave it out.", "The hull is built from a list of measured and predicted phases of these elements, in the same method. Most of those were relaxed by a learned potential and then loosely by DFT, which in a few left the potential's cell as it was.", "In our tests the cohesive energies of 22 transition metals missed by 0.4 eV per atom on average, and a compound carries its elements' errors in proportion.", "The states at the Fermi level are averaged over about 0.1 eV.", "A label such as Ti1 counts that element's sites, in the structure's order.", "The formation energy is relative to ω-Ti (lower in r²SCAN than its usual form), α-rhombohedral B and rhombohedral Sb.", "Our list of phases has no other structure of this formula, so none was compared."], "values": {"formation_energy_eV_per_atom": -0.669, "energy_above_hull_meV_per_atom": 2, "cohesive_energy_eV_per_atom": 4.81, "band_gap_eV": 0.0, "states_at_fermi_level_per_eV_per_atom": 0.37, "unenhanced_sommerfeld_coefficient_mJ_per_K2_per_mol_of_atoms": 0.87, "density_g_per_cm3": 6.76, "volume_Å3_per_atom": 16.79, "magnetic_order": "none", "formation_energy_with_spin_orbit_eV_per_atom": -0.668, "band_gap_with_spin_orbit_eV": 0.0, "states_at_fermi_level_with_spin_orbit_per_eV_per_atom": 0.37, "dimensions_of_bonding": 3, "is_polar": false, "nearest_neighbours_Å": {"Ti–B": 2.28, "Ti–Ti": 2.7, "Ti–Sb": 2.78}, "neighbours": {"Ti1": "8 Ti (2 at 2.70 and 6 at 3.46 Å) and 6 Sb at 2.81 Å", "Ti2": "2 B at 2.28 Å (72° apart), 5 Sb (2 at 2.78, 1 at 3.00 and 2 at 3.02 Å) and 10 Ti (2 at 3.19, 4 at 3.27 and 4 at 3.46 Å)", "B": "6 Ti at 2.28 Å [BTi₆ octahedron]", "Sb": "9 Ti at 2.78 to 3.02 Å and 2 Sb at 3.17 Å"}, "lowest_mixture_of_other_formulas": [{"formula": "Ti10BSb6", "space_group": "P-31m", "share_of_atoms": 0.809, "formation_energy_eV_per_atom": -0.631, "structure_is_from": "Alexandria"}, {"formula": "TiB2", "space_group": "P6/mmm", "share_of_atoms": 0.095, "formation_energy_eV_per_atom": -1.115, "structure_is_from": "the Materials Project"}, {"formula": "TiSb", "space_group": "P6_3/mmc", "share_of_atoms": 0.095, "formation_energy_eV_per_atom": -0.567, "structure_is_from": "the Materials Project"}], "energy_above_that_mixture_meV_per_atom": 2}, "structure": {"cell": {"a": 8.037, "c": 5.403}, "sites": [["Ti", "4d", "1/3", "2/3", 0], ["Ti", "6g", 0.2293, 0, 0.25], ["B", "2b", 0, 0, 0], ["Sb", "6g", 0.6027, 0, 0.25]], "relaxed_in": "r²SCAN", "before_relaxation": {"source": "a calculated one from the Alexandria database", "space_group": "P6_3/mcm", "cell": {"a": 8.07, "c": 5.424}, "sites": [["Ti", "4d", "1/3", "2/3", 0], ["Ti", "6g", 0.2289, 0, 0.25], ["B", "2b", 0, 0, 0], ["Sb", "6g", 0.603, 0, 0.25]]}}, "notes_on_the_results": {"notes": ["The relaxed crystal is itself among the listed phases, one from Alexandria.", "No lower state came from starting with parallel spins."]}, "run_times": {"relaxation_and_ground_state": ["The learned potential PET-MAD, first guess at the structure, which DFT may not use (18 atoms): 12 s on 4 vCPUs (AMD EPYC).", "r²SCAN single point, 3 runs (18 atoms): from 11 s (175 k-points, light settings) to 27 s (324 k-points) on 4 vCPUs (AMD EPYC), summing to 55 s.", "r²SCAN single point, 2 runs (18 atoms, 175 k-points, spin-polarised, light settings): 8 to 12 s each on 16 vCPUs (AMD EPYC).", "r²SCAN relaxation (18 atoms, 175 k-points, 6 steps): 13 s on 16 vCPUs (AMD EPYC).", "r²SCAN single point with band energies (18 atoms, 200 k-points, bands at 78 k-points): 12 s on 16 vCPUs (AMD EPYC).", "r²SCAN single point with density of states (18 atoms, 96 k-points, 768-point k-mesh for the density of states): 11 s on 16 vCPUs (AMD EPYC).", "r²SCAN+SOC single point with density of states (18 atoms, 96 k-points, 768-point k-mesh for the density of states): 40 s on 16 vCPUs (AMD EPYC).", "Together these used 30 vCPU-minutes."]}}